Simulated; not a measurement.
{"formula": "SrIr2Zn5", "space_group": "Immm", "property": "relaxed structure and formation energy", "method": {"name": "r²SCAN", "program": "our DFT code", "known_error": "On alloys and other crystals with few anions or none in our tests, it missed measured formation enthalpies by 0.05 eV per atom and volumes by 1.5% on average. Its competing phases and elements may have used any of our builds. Put on one zero, their energies agreed within 0.13 meV per atom in nine of ten, but about one magnetic run in fifty ended in another state."}, "notes": ["A learned potential took the relaxation's first steps, and DFT finished it. No distortion of lower symmetry was looked for, except any that an order of spins or orbitals brings, so the crystal may be unstable against one.", "The values with spin–orbit coupling rest on a further run, with no atom moved. All the others leave it out. In our tests on six compounds, our DFT code and VASP differed by 0.01 eV per atom on average in the coupling's effect on the formation energy.", "The hull is built from a list of measured and predicted phases of these elements, in the same method. Most of those were relaxed by a learned potential and then loosely by DFT, which in a few left the potential's cell as it was.", "In our tests the cohesive energies of 22 transition metals missed by 0.4 eV per atom on average, and a compound carries its elements' errors in proportion.", "The states at the Fermi level are averaged over about 0.1 eV.", "A label such as Zn1 counts that element's sites, in the structure's order.", "The formation energy is relative to fcc Sr (ferromagnetic in r²SCAN, unlike the real metal; the moments lower that metal by about 8 meV per Sr atom), fcc Ir and hcp Zn.", "Our list of phases has no other structure of this formula, so none was compared."], "values": {"formation_energy_eV_per_atom": -0.276, "energy_above_hull_meV_per_atom": 76, "cohesive_energy_eV_per_atom": 3.2, "band_gap_eV": 0.0, "states_at_fermi_level_per_eV_per_atom": 0.35, "unenhanced_sommerfeld_coefficient_mJ_per_K2_per_mol_of_atoms": 0.83, "density_g_per_cm3": 8.67, "volume_Å3_per_atom": 19.13, "magnetic_order": "none", "formation_energy_with_spin_orbit_eV_per_atom": -0.264, "band_gap_with_spin_orbit_eV": 0.0, "states_at_fermi_level_with_spin_orbit_per_eV_per_atom": 0.37, "dimensions_of_bonding": 3, "is_polar": false, "nearest_neighbours_Å": {"Ir–Zn": 2.42, "Sr–Ir": 3.31}, "neighbours": {"Sr": "4 Ir at 3.31 Å, 14 Zn (4 at 3.52, 8 at 3.59 and 2 at 3.70 Å) and 2 Sr at 4.14 Å", "Ir": "7 Zn (1 at 2.42, 2 at 2.50 and 4 at 2.55 Å) and 2 Sr at 3.31 Å", "Zn1": "2 Ir at 2.42 Å (180° apart), 8 Zn at 3.02 Å and 2 Sr at 3.70 Å", "Zn2": "3 Ir (1 at 2.50 and 2 at 2.55 Å), 5 Zn (1 at 2.68, 2 at 2.75 and 2 at 3.02 Å) and 3 Sr (1 at 3.52 and 2 at 3.59 Å) [1 more Zn at 3.51 Å]"}, "lowest_mixture_of_other_formulas": [{"formula": "SrIrZn3", "space_group": "P4/nmm", "share_of_atoms": 0.556, "formation_energy_eV_per_atom": -0.379, "structure_is_from": "OQMD"}, {"formula": "Ir4Zn9", "space_group": "I4/mmm", "share_of_atoms": 0.361, "formation_energy_eV_per_atom": -0.305, "structure_is_from": "our own calculations"}, {"formula": "SrIr2Zn3", "space_group": "P6/mmm", "share_of_atoms": 0.083, "formation_energy_eV_per_atom": -0.383, "structure_is_by_analogy": true}], "energy_above_that_mixture_meV_per_atom": 76}, "structure": {"cell": {"a": 4.136, "b": 7.392, "c": 10.013}, "sites": [["Sr", "2a", 0, 0, 0], ["Ir", "4j", 0.5, 0, 0.2584], ["Zn", "2d", 0.5, 0, 0.5], ["Zn", "8l", 0, 0.1813, 0.3249]], "relaxed_in": "r²SCAN", "before_relaxation": {"source": "a calculated one from the Alexandria database", "space_group": "Immm", "cell": {"a": 4.164, "b": 7.488, "c": 10.061}, "sites": [["Sr", "2a", 0, 0, 0], ["Ir", "4j", 0.5, 0, 0.2561], ["Zn", "2d", 0.5, 0, 0.5], ["Zn", "8l", 0, 0.1817, 0.3289]]}}, "notes_on_the_results": {"notes": ["No lower state came from starting with parallel or opposed spins."]}, "run_times": {"relaxation_and_ground_state": ["The learned potential PET-MAD, first guess at the structure, which DFT may not use (8 atoms): 18 s on 4 vCPUs (AMD EPYC).", "Our DFT code, r²SCAN single point, 7 runs (8 atoms): from 7 s (288 k-points, light settings) to 21 s (576 k-points) on 4 vCPUs, summing to 93 s.", "Our DFT code, r²SCAN single point, 4 runs (16 atoms, 144 k-points, spin-polarised, light settings): 11 to 15 s each on 16 vCPUs (AMD EPYC), summing to 49 s.", "Our DFT code, r²SCAN relaxation, 2 runs (8 atoms): 11 s (288 k-points, 5 steps) and 12 s (576 k-points, 4 steps) on 16 vCPUs (AMD EPYC).", "Our DFT code, r²SCAN single point with band energies (8 atoms, 288 k-points, bands at 244 k-points): 11 s on 16 vCPUs (AMD EPYC).", "Our DFT code, r²SCAN single point with density of states (8 atoms, 135 k-points, 1,080-point k-mesh for the density of states): 21 s on 4 vCPUs (AMD EPYC).", "Our DFT code, r²SCAN+SOC single point with density of states (8 atoms, 135 k-points, 1,080-point k-mesh for the density of states): 27 s on 16 vCPUs (AMD EPYC).", "Together these used 38 vCPU-minutes."]}}